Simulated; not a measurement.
{"formula": "CsNaPuCl6", "space_group": "P-31c", "property": "relaxed structure and formation energy", "method": {"name": "r²SCAN+U (U = 1 eV on Pu)", "program": "dft", "known_error": "On 18 oxides and halides of Np and Pu in our tests, each left out of the fit of its elements' energies, it missed measured formation enthalpies by 0.04 eV per atom on average, but, partly against estimated enthalpies, it put some halides 0.05 to 0.27 too low."}, "notes": ["A learned potential took the relaxation's first steps, and DFT finished it. No distortion of lower symmetry was looked for, except any that an order of spins or orbitals brings, so the crystal may be unstable against one.", "The values with spin–orbit coupling rest on a further run, with no atom moved and the spins started along c. All the others leave it out.", "The hull is built from a list of measured and predicted phases of these elements, in the same method. Most of those were relaxed by a learned potential and then loosely by DFT, which in a few left the potential's cell as it was.", "The energies of the metals with a U, and of O₂, F₂ and Cl₂, each have a shift that is fitted to measured formation enthalpies.", "The density takes Pu's mass number as 244.", "The formation energy is relative to bcc Cs, bcc Na, Pu's fitted energy and Cl₂'s fitted energy.", "Our list of phases has no other structure of this formula, so none was compared.", "The moments on plutonium are the spins alone, without the orbital moment, which opposes the spin and is usually as large or larger. The real moments on plutonium, and their order, may be quite different, or they may vanish.", "Plutonium has no stable isotope, so this crystal is radioactive.", "The formation energy isn't corrected for spin–orbit coupling.", "In our tests on NpO₂ and PuO₂, the gap in r²SCAN+U was 0.9 to 1.4 eV too narrow (against the measured gaps in McCleskey et al., J. Appl. Phys. 113, 013515, 2013).", "r²SCAN+U can choose the wrong magnetic order, or give one to a crystal that really has none."], "caution": "Some of these results are doubtful; see the notes after them.", "values": {"formation_energy_eV_per_atom": -2.148, "energy_above_hull_meV_per_atom": 18, "band_gap_eV": 1.7, "gap_is_direct": false, "least_direct_gap_eV": 1.73, "density_g_per_cm3": 3.05, "volume_Å3_per_atom": 37.04, "magnetic_order": "ferromagnetic", "kind_of_order_is_decided_in_this_method": false, "net_moment_μB_per_formula_unit": 4.0, "band_gap_with_spin_orbit_eV": 1.64, "dimensions_of_bonding": 3, "is_polar": false, "nearest_neighbours_Å": {"Pu–Cl": 2.61, "Na–Cl": 2.8, "Cs–Cl": 3.5}, "neighbours": {"Cs": "6 Cl at 3.50 Å [CsCl₆ octahedron, angles 81 to 99°]", "Na": "6 Cl at 2.80 Å [NaCl₆ octahedron, angles 78 to 95°]", "Pu": "6 Cl at 2.61 Å [PuCl₆ octahedron, angles 85 to 94°]", "Cl": "1 Pu at 2.61 Å, 1 Na at 2.80 Å and 1 Cs at 3.50 Å"}, "lowest_mixture_of_other_formulas": [{"formula": "Cs2PuCl6", "space_group": "P-3m1", "share_of_atoms": 0.5, "formation_energy_eV_per_atom": -2.257, "structure_is_from": "the Materials Project"}, {"formula": "Na2PuCl6", "space_group": "P4_2/mnm", "share_of_atoms": 0.5, "formation_energy_eV_per_atom": -2.075, "structure_is_from": "OQMD"}], "energy_above_that_mixture_meV_per_atom": 18}, "structure": {"cell": {"a": 7.113, "c": 15.219}, "sites": [["Cs", "2b", 0, 0, 0], ["Na", "2c", "1/3", "2/3", 0.25], ["Pu", "2d", "2/3", "1/3", 0.25], ["Cl", "12i", 0.0199, 0.3783, 0.6521]], "relaxed_in": "r²SCAN+U (U = 1 eV on Pu)", "before_relaxation": {"source": "a calculated one from the Alexandria database", "space_group": "P-31c", "cell": {"a": 7.207, "c": 15.244}, "sites": [["Cs", "2b", 0, 0, 0], ["Na", "2c", "1/3", "2/3", 0.25], ["Pu", "2d", "2/3", "1/3", 0.25], ["Cl", "12i", 0.0264, 0.3831, 0.6514]]}}, "notes_on_the_results": {"notes": ["Through its 6 Cl, Na shares edges with 3 Pu. Through its 6 Cl, Pu shares edges with 3 Na. That count leaves out Cs.", "The magnetic order is undecided, since the lowest states are too close to rank with confidence. The spins lie 7.1 Å or more apart and hardly couple, so they would be paramagnetic at all but the lowest temperatures.", "An order of the f orbitals strains the crystal by up to 1.6% and shifts atoms by up to 0.06 Å, which is averaged out in the structure that is given.", "Occupations of the f shells' natural orbitals, out of 1 for each spin, with U = 1 eV on Pu: Pu, majority 0.99 × 4, 0.19, 0.18, 0.08 and minority 0.12, 0.11, 0.09, 0.04 × 2, 0.03, 0.00. These 5f orbitals are found without spin–orbit coupling, which would mix them, so the real states are combinations of them.", "The electrons with a U may settle in several states, and this is the lowest that a search found in this cell. The orbitals with a U have less symmetry than the starting structure, and the atoms were free to follow. An order of f orbitals can distort a crystal far more here than it really does.", "The band gap is indirect, from Γ to M. Both edges of the gap belong to the majority spin. The least direct gap within one spin lies at Γ."]}, "run_times": {"relaxation_and_ground_state": ["The learned potential PET-OMat, first guess at the structure, which DFT may not use (18 atoms): 8 s on 4 vCPUs (Intel Xeon).", "r²SCAN+U single point, 8 runs (18 atoms, spin-polarised): from 36 s (8 k-points, light settings) to 2.8 min (16 k-points) on 4 vCPUs (Intel Xeon), summing to 14 min.", "r²SCAN+U single point, 9 runs (spin-polarised, light settings): from 30 s (18 atoms, 24 k-points) to 79 s (36 atoms, 12 k-points) on 16 vCPUs (Intel Xeon), summing to 7.0 min.", "r²SCAN+U search for the lowest filling of the orbitals, 3 runs (18 atoms, 4 k-points, spin-polarised, light settings): 55 s to 6.0 min each on 4 vCPUs (Intel Xeon), summing to 12 min.", "r²SCAN+U relaxation, 5 runs (18 atoms, spin-polarised): from 49 s (16 k-points, 4 steps) to 13 min (32 k-points, 15 steps) on 16 vCPUs, summing to 33 min.", "r²SCAN+U single point with band energies, 3 runs (18 atoms, spin-polarised): from 16 s (12 k-points, bands at 13 k-points) to 95 s (60 k-points, bands at 44 k-points) on 16 vCPUs, summing to 3.1 min.", "r²SCAN+U+SOC single point with band energies (18 atoms, 12 k-points, bands at 13 k-points): 4.2 min on 16 vCPUs (Intel Xeon).", "Together these used 14 vCPU-hours."]}}